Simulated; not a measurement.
{"formula": "SrMnPuO6", "space_group": "P-31c", "property": "electric field gradients and quadrupole couplings", "method": {"name": "r²SCAN+U (U = 1.7 eV on Mn and 1 eV on Pu)", "program": "dft", "known_error": "In our tests on 74 crystals, none a known magnet or with a U, 83 quadrupole couplings lay typically 10% from the measured ones, but small ones can be far off, and in four salts with nearly degenerate d orbitals Fe's Mössbauer splittings were mostly 1.6 to 3 times too large."}, "notes": ["The gradients are for atoms at rest. Vzz is the tensor's principal value of largest size. A coupling is the size of eQVzz/h, for the isotope's tabulated quadrupole moment Q (Stone, IAEA, INDC(NDS)-0833, 2021).", "Spin–orbit coupling is left out, which can move the gradients at and beside Pu. In our tests it moved some heavy elements' by next to nothing, and Bi's in Bi₂Se₃ by over half.", "The remaining notes are on the crystal's structure and ground state.", "In our tests on oxides, the gap in r²SCAN with a U missed measured ones by 0.5 eV on average, and was about as often too wide as too narrow.", "r²SCAN+U can choose the wrong magnetic order, or give one to a crystal that really has none."], "caution": "Some of these results are doubtful; see the notes after them.", "structure": {"cell": {"a": 5.278, "c": 10.68}, "sites": [["Sr", "2b", 0, 0, 0], ["Mn", "2c", "1/3", "2/3", 0.25], ["Pu", "2d", "2/3", "1/3", 0.25], ["O", "12i", 0.0217, 0.3816, 0.1495]], "relaxed_in": "r²SCAN+U (U = 1.7 eV on Mn and 1 eV on Pu)", "starting_structure": "a calculated one from the Alexandria database"}, "values": {"sites": {"Sr": {"Vzz_1e21_V_per_m2": -4.53, "asymmetry": 0.33, "isotope": "87Sr", "quadrupole_coupling_size_MHz": 33.4, "highest_NQR_line_MHz": 5.52}, "Mn": {"Vzz_1e21_V_per_m2": -1.18, "asymmetry": 0.58, "Vzz_axis": "at 78° to its shortest bond (to O)", "isotope": "55Mn", "quadrupole_coupling_size_MHz": 9.42, "highest_NQR_line_MHz": 2.67}, "Pu": {"Vzz_1e21_V_per_m2": null}, "O": {"Vzz_1e21_V_per_m2": 6.66, "asymmetry": 0.93, "isotope": "17O", "quadrupole_coupling_size_MHz": 4.12, "highest_NQR_line_MHz": 1.1}}}, "ground_state": {"method": "r²SCAN+U", "program": "dft", "energy_above_hull_meV_per_atom": 79, "magnetic_order": "ferromagnetic", "kind_of_order_is_decided_in_this_method": false}, "notes_on_the_results": {"notes": ["In 10²¹ V/m², Vzz comes out as +32.0 (asymmetry 0.37) at Pu. That isn't given as a value, since the f shell may be partly filled, and this calculation can't be relied on for which of its orbitals are filled.", "By Löwdin's projections, Mn's d orbitals hold 4.99 electrons, and dxy + dx²−y² − (dxz + dyz)/2 − dz² is −0.01, with z along the axis of Vzz. These counts move charge from anions to cations, so they compare only between sites with like neighbours, and to about 0.03 electron. A positive imbalance makes Vzz more positive, but uneven p orbitals, which aren't counted, often outweigh it.", "The gradients are those of the magnetic state, whose order, uneven filling of the orbitals or slight distortion can give a site a gradient or an asymmetry that the structure's symmetry forbids. Where it makes a site's atoms differ, the largest is given. Vzz runs from −5.88 to +6.66 at O. An NQR line leaves out the hyperfine field of that order, which would split it.", "Where the asymmetry is near 1, Vzz's sign and axis say little.", "The remaining notes are on the crystal's structure and ground state.", "The ground state's moments on plutonium are the spins alone, without the orbital moments that spin–orbit coupling brings. The real moments on plutonium, and their order, may be quite different, or they may vanish.", "The magnetic order is undecided, since the lowest states are too close to rank with confidence.", "An order of the f orbitals strains the crystal by up to 0.3% and shifts atoms by up to 0.04 Å, which is averaged out in the structure that is given.", "The electrons with a U may settle in several states, and this is the lowest that a search found in this cell."]}, "run_times": {"this_property": ["r²SCAN+U single point with electric field gradients (18 atoms, 160 k-points, spin-polarised): 45 s on 16 vCPUs (Intel Xeon).", "r²SCAN+U single point (18 atoms, 160 k-points, spin-polarised): 71 s on 16 vCPUs (Intel Xeon).", "Together these used 31 vCPU-minutes."]}}